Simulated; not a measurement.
{"formula": "Ca3Ga3TaSi2O14", "space_group": "P321", "property": "second-order optical susceptibility", "method": {"name": "r²SCAN perturbation theory to third order, for the electrons at low frequency with the ions held", "program": "The DFT code, with our own scripts for the figures over directions", "known_error": "In our tests on 17 crystals with gaps over 1.5 eV in r²SCAN, a main entry was typically 15% from the one measured with infrared light and at worst 3 times it, in NaNO₂, and small entries were far rougher."}, "notes": ["The response has local fields but no excitons, and keeps r²SCAN's own gap, which is about 4.8 eV on its k-mesh, though a mesh can miss the band edges.", "d is half of χ⁽²⁾, in Voigt's notation with x along a and z along c. Symmetry, and Kleinman's at low frequency, gives the entries that aren't listed, and all change sign in the inverted crystal.", "A powder's d is Kurtz and Perry's root mean square over orientations, which ignores phase matching. The largest d is a size, without its sign.", "Miller's ratio is the powder's d over the cube of the mean linear susceptibility.", "The values leave out spin–orbit coupling.", "The remaining notes are on the crystal's structure and ground state.", "In a wide-gap oxide of Ti, V, Nb, Ta, Mo or W, the gap in r²SCAN is typically 0 to 15% below the measured edge of absorption, by our tests."], "values": {"powder_d_pm_per_V": 0.61, "largest_d_with_pump_and_harmonic_polarised_alike_pm_per_V": 0.89, "light_polarised_for_that_d": "along a", "d_pm_per_V": {"d11": -0.89}, "refractive_indices_for_light_polarised": {"across c": 1.787, "along c": 1.855}, "miller_ratio_pm_per_V": 0.052}, "structure": {"cell": {"a": 8.105, "c": 4.978}, "sites": [["Ca", "3e", 0.4235, 0, 0], ["Ga", "3f", 0.7448, 0, 0.5], ["Ta", "1a", 0, 0, 0], ["Si", "2d", "1/3", "2/3", 0.5511], ["O", "2d", "1/3", "2/3", 0.2304], ["O", "6g", 0.0846, 0.2252, 0.2361], ["O", "6g", 0.1554, 0.679, 0.6903]], "relaxed_in": "r²SCAN", "starting_structure": "a measured one from the Crystallography Open Database"}, "ground_state": {"method": "r²SCAN", "program": "dft", "energy_above_hull_meV_per_atom": 4, "magnetic_order": "none"}, "run_times": {"this_property": ["r²SCAN DFPT Raman tensors and χ⁽²⁾ with their ground state (23 atoms, 16 k-points, 36-point k-mesh for the density and further k-points of its own for the field's response): 1.8 min on 16 vCPUs (AMD EPYC)."]}}